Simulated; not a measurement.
{"formula": "Y2TeS", "space_group": "R3m", "property": "plasma frequency and Fermi velocity", "method": {"name": "r²SCAN+rVV10", "program": "The DFT code and BoltzTraP2 26.3.1", "known_error": "In our tests on 28 metals, its plasma frequencies missed the measured ones by 13% in the median and were mostly too high, most of all in the magnets Fe and FeSn, at 1.7 and 2.6 times the measured."}, "notes": ["BoltzTraP2 interpolated the bands from 598 irreducible k-points. The sums over the Fermi surface are at 300 K, without spin–orbit coupling. The plasma frequency is Drude's, unscreened. All electrons are taken to have one mean free path λ, which isn't calculated. Correlations that make electrons heavier are left out."], "caution": "Some of these results are doubtful; see the notes after them.", "structure": {"cell": {"a": 4.012, "c": 21.282}, "sites": [["Y", "3a", 0, 0, 0], ["Y", "3a", 0, 0, 0.1949], ["Te", "3a", 0, 0, 0.43], ["S", "3a", 0, 0, 0.6003]], "relaxed_in": "r²SCAN+rVV10", "starting_structure": "a calculated one from the Alexandria database"}, "values": {"plasma_frequency_eV": 0.98, "rms_fermi_velocity_1e5_m_per_s": 3.16, "resistivity_times_mean_free_path_1e-16_ohm_m2": 179, "lowest_plasma_frequency_eV": 0.67, "highest_plasma_frequency_eV": 1.1, "resistivity_times_mean_free_path_along_best_axis_1e-16_ohm_m2": 148, "resistivity_times_mean_free_path_along_worst_axis_1e-16_ohm_m2": 309}, "ground_state": {"method": "r²SCAN+rVV10", "program": "dft", "energy_above_hull_meV_per_atom": 15, "magnetic_order": "none"}, "notes_on_the_results": {"notes": ["The plasma frequency is 1.10 eV in the ab plane and 0.67 along c, with a root mean square of 0.98. On their own k-mesh, these sums have 0.090 states per eV and atom at the Fermi level.", "The resistivity times λ is 148 × 10⁻¹⁶ Ω m² in the ab plane and 309 along c, with a harmonic mean of 179.", "In this method it has few carriers, whose number rests on a slight overlap of the bands, so these figures are only rough.", "The remaining notes are on the crystal's structure and ground state.", "The crystal lies 15 meV per atom above another structure of this formula, one built by analogy with a form of Y₂CTe, in space group P6_3/mmc."]}, "run_times": {"this_property": ["r²SCAN+rVV10 single point with band energies, 4 runs (4 atoms, 500 k-points): from 12 s (bands at 98 k-points) to 17 s (bands at 213 k-points) on 4 vCPUs (AMD EPYC), summing to 55 s.", "r²SCAN+rVV10 single point with band energies (4 atoms, 500 k-points, bands at 598 k-points): 11 s on 16 vCPUs (AMD EPYC).", "BoltzTraP2, band interpolation and Boltzmann transport, 3 runs (4 atoms, 3 bands): from 2 s (213 irreducible k-points) to 4 s (598 irreducible k-points) on 4 vCPUs (AMD EPYC), summing to 9 s.", "Together these used 7.2 vCPU-minutes."]}}